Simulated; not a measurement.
{"formula": "YAgSe2", "space_group": "P-42_1m", "property": "spin–orbit splittings at the band edges", "method": {"name": "r²SCAN with spin–orbit coupling", "program": "dft", "known_error": "In our tests on 11 semiconductors with no atom heavier than tellurium, r²SCAN's split-off energies were typically 5% under the measured ones (in Carrier and Wei, arXiv:cond-mat/0403409), while its gaps are usually too narrow, and its spin splittings have had only one test against measurement (Sakano et al., arXiv:1205.3005)."}, "notes": ["The bands, and so the gap, were made self-consistent with spin–orbit coupling, with no atom moved.", "The remaining notes are on the crystal's structure and ground state.", "r²SCAN puts Cu's and Ag's filled d levels too high, so such a compound's gap is typically 0.6 to 1.1 eV too narrow, and can close."], "values": {"r²SCAN_gap_without_the_coupling_eV": 1.36, "r²SCAN_gap_with_the_coupling_eV": 1.36, "valence_top_at": "Γ", "conduction_bottom_at": "Γ", "valence_spin_splitting_meV": 0, "valence_spin_splitting_coefficient_α_eV_Å": 0.09, "conduction_spin_splitting_meV": 0, "conduction_spin_splitting_coefficient_α_eV_Å": "under 0.05"}, "structure": {"cell": {"a": 6.781, "c": 4.281}, "sites": [["Ag", "2a", 0, 0, 0], ["Y", "2c", 0, 0.5, 0.2171], ["Se", "4e", 0.2015, 0.7015, 0.7245]], "relaxed_in": "r²SCAN", "starting_structure": "a calculated one from the Alexandria database"}, "ground_state": {"method": "r²SCAN", "program": "dft", "energy_above_hull_meV_per_atom": 0, "magnetic_order": "none"}, "notes_on_the_results": {"notes": ["Without the coupling, neither edge is a threefold level that lies clear of the other bands, so no split-off energy is given.", "Spins at the valence edge: the band's two branches lie within 1 meV of each other. Near Γ they part by 2αk, with a linear coefficient α of 0.09 eV Å across [0 0 1] and next to nothing along it. The spins turn the opposite way to k as k goes round the point, in Dresselhaus's pattern. Their component along any one axis makes up at most 50% of their squared length, with each direction of k weighted by its splitting squared. Rashba's pattern makes up 0% of the spins' squared length, with the same weights.", "Spins at the conduction edge: the band's two branches lie within 1 meV of each other. Near Γ they have no splitting that is linear in k, or one with a coefficient under 0.05 eV Å. The fit gives about 0.008, which is too small to be resolved here."]}, "run_times": {"this_property": ["r²SCAN+SOC single point with band energies (8 atoms, 48 k-points, with a search for the band edges over many further k-points): 27 s on 16 vCPUs (AMD EPYC)."]}}